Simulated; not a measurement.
{"formula": "PdTi4S8", "space_group": "F-43m", "property": "band gap", "method": {"name": "HSE06, without phonons or spin–orbit coupling", "program": "dft", "known_error": "In our tests HSE06 closed several narrow gaps, of up to 0.3 eV, and an optical one of 0.75 eV. A zero can also be false where the real crystal has a lower symmetry."}, "notes": ["The calculation keeps the crystal's symmetry, so it could miss a gap that needs orbitals or charges to order, or atoms to pair."], "caution": "The crystal's structure or ground state is in some doubt; see the notes after the results.", "structure": {"cell": {"a": 10.016}, "sites": [["Pd", "4a", 0, 0, 0], ["Ti", "16e", 0.3771, 0.3771, 0.3771], ["S", "16e", 0.1333, 0.1333, 0.1333], ["S", "16e", 0.6198, 0.6198, 0.6198]], "relaxed_in": "r²SCAN", "starting_structure": "a calculated one from the Alexandria database"}, "values": {"band_gap_eV": 0.0}, "ground_state": {"method": "r²SCAN", "program": "dft", "energy_above_hull_meV_per_atom": 39, "band_gap_eV": 0.0, "magnetic_order": "none"}, "notes_on_the_results": {"notes": ["The valence and conduction bands overlap, by at least 0.14 eV.", "The remaining notes are on the crystal's structure and ground state.", "The crystal lies 39 meV per atom above another structure of this formula, one built by analogy with a form of NiTi₄S₈, in space group C2/m.", "The ground state's bands, in r²SCAN, touch or overlap only slightly, and that functional can close a real gap."]}, "run_times": {"this_property": ["HSE06 single point with band energies (13 atoms, 4×4×4 k-mesh, bands at 4 k-points): 63 s on 16 vCPUs (Intel Xeon).", "HSE06 single point (13 atoms, 4×4×4 k-mesh): 15 s on 16 vCPUs (AMD EPYC).", "Together these used 21 vCPU-minutes."]}}